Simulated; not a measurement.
{"formula": "PN2H", "space_group": "P2_12_12_1", "property": "elastic stiffness", "method": {"name": "r²SCAN, from the stresses under strains of about 1% with the atoms relaxed, at 0 K", "program": "dft", "known_error": "In our tests of r²SCAN on semiconductors and insulators without moments, the bulk modulus was typically 6% from the measured one (167 crystals), and the shear modulus 4%, mostly too high (57)."}, "notes": ["The constants are the independent ones, in Voigt's notation, with x along a and y in the plane of a and b.", "The first three moduli are a polycrystal's, as Hill's means of Reuss's and Voigt's bounds, and they give the sound speeds and the Debye temperature. The hydrostatic bulk modulus is a single crystal's, in the limit of zero pressure. The minimum conductivity is Cahill's estimate of what vibrations alone would carry in the same solid fully disordered, at high temperature, and isn't the crystal's.", "An elastically stable crystal can still have unstable vibrations.", "The remaining notes are on the crystal's structure and ground state.", "The gap in r²SCAN is typically 20 to 30% too narrow, by our tests."], "structure": {"cell": {"a": 4.682, "b": 4.697, "c": 7.045}, "sites": [["P", "4a", 0.0191, 0.2395, 0.3849], ["N", "4a", 0.1473, 0.4827, 0.2359], ["N", "4a", 0.2134, 0.8986, 0.9894], ["H", "4a", 0.1467, 0.5492, 0.6944]], "relaxed_in": "r²SCAN", "starting_structure": "a calculated one from the Materials Project"}, "values": {"bulk_modulus_GPa": 67.3, "shear_modulus_GPa": 62.1, "young_modulus_GPa": 143, "poisson_ratio": 0.15, "elastically_stable": true, "elastic_constants_GPa": {"C11": 159, "C12": -25.6, "C13": 44.3, "C22": 140, "C23": 76.5, "C33": 165, "C44": 78.5, "C55": 83.7, "C66": 55.9}, "density_g_per_cm3": 2.57, "hydrostatic_bulk_modulus_GPa": 61.8, "bulk_modulus_bounds_GPa": [61.8, 72.8], "shear_modulus_bounds_GPa": [56.0, 68.3], "universal_anisotropy_index": 1.3, "bulk_over_shear_modulus": 1.08, "young_moduli_along_x_y_z_GPa": [127, 90.4, 102], "linear_compressibilities_along_x_y_z_per_TPa": [7.62, 8.47, 0.09], "longitudinal_sound_speed_km_per_s": 7.64, "transverse_sound_speed_km_per_s": 4.92, "mean_sound_speed_km_per_s": 5.4, "debye_temperature_K": 754, "minimum_lattice_thermal_conductivity_W_per_m_K": 2.1}, "ground_state": {"method": "r²SCAN", "program": "dft", "energy_above_hull_meV_per_atom": 0, "magnetic_order": "none"}, "run_times": {"this_property": ["r²SCAN relaxation in a fixed cell for the elastic constants, 7 runs (16 atoms, 120 k-points): from 10 s (6 steps) to 21 s (7 steps) on 16 vCPUs (AMD EPYC), summing to 1.9 min."]}}